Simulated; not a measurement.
{"material": "C49-TiSi₂ on 4H-SiC(000-1)", "family": "contacts to silicon carbide", "design": {"semiconductor": "4H-SiC", "face": "(000-1)", "contact": "C49-TiSi2"}, "name": "C49-TiSi₂ on 4H-SiC(000-1)", "semiconductor": "4H-SiC", "semiconductor_face": "(000-1)", "contact": "C49-TiSi2", "contact_structure": "C49", "contact_space_group": "Cmcm", "spin": "none, so any magnetic order is left out", "terminating_element": null, "segregated_element": null, "method": "Periodic cells of alternating semiconductor and contact, each with two interfaces and its own orientation of the contact, which takes the strain. The learned potential PET-MAD chose each cell's endings and arrangement. Our DFT code then relaxed all but the semiconductor's middle in r²SCAN (PAW, 480 eV). A barrier joins r²SCAN's Fermi level to the bulk's HSE06 band edges through the electrostatic potential in that middle, with spin–orbit coupling in the valence edge. It is the named face's, and the interface energy is the mean of that face's and the opposite one's. The interface energy is against the bulk semiconductor and the strained contact, whose strain energy is the learned potential's, at the chemical potentials given, and against the pure element for any added atoms. A relaxation has settled once its forces are under 0.12 eV/Å and the next step promises under 0.03 eV, or once they are under 0.35 eV/Å and two steps have gained under 0.03 eV.", "check_against_measurements": {"summary": "This method failed its comparison with measurements on such contacts. Against 8 published barriers of cleanly laid or reacted contacts on bare 6H-SiC, it was 0.39 eV off (root mean square), and 0.18 eV too high on average. Seven more, on oxygen-covered 3C-SiC, were 0.71 eV too low. Over all 15, the difference between two contacts was 0.51 eV off, which is worse than the 0.41 eV of predicting none, and had the right sign in only 12 of 23 pairs that differ by 0.2 eV or more. Most compounds, and interface energies, are unchecked. The calculated gaps are 0.11 to 0.14 eV under the measured ones in Hara's thesis (Kyoto University). So these values are this method's, and aren't known to be a real contact's.", "properties": {}}, "notes": ["with one cell, the barrier is that of the arrangement found, and another search could give a different one", "on this polar face the barrier is rough, as the potential's slope in the semiconductor's middle is followed in a straight line to the face", "every interface is clean and at 0 K; the search lets the outer 3 to 4 Å of each crystal mix, which for a reactive metal can take up most or all of the contact, as that may be only 11 Å thick", "the search is short and can miss the lowest arrangement, and the barriers have no image lowering or band bending", "the k-mesh is shifted to leave out the zone's centre, so states at a band's very edge aren't sampled; a negative barrier means that the Fermi level lies in the band, and its size is rough", "VASP supplied the band edges' small steps from the k-mesh to the true extrema, and the spin–orbit shift", "the search could add or remove outer atoms, so the element that meets the contact needn't be the one that usually ends this face"], "electron_barrier_eV": 0.62, "hole_barrier_eV": 2.52, "hse06_band_gap_eV": 3.14, "interface_energy_J_per_m2": 1.39, "values_are": "means over the cells", "cells_without_a_result": 0, "barrier_standard_error_eV": 0.27, "barrier_standard_error_is": "from the 0.27 eV by which such a contact's cells usually scatter", "chemical_potentials_against_the_elements_eV": {"Si": -0.36, "C": -0.36, "Ti": -0.95}, "cells": [{"contact_face": "(010)", "contact_strains_percent": [6.3, 2.1], "area_angstrom2": 41.0, "formula": "C45Si69Ti17", "electron_barrier_eV": 0.62, "hole_barrier_eV": 2.52, "interface_energy_J_per_m2": 1.39, "rough_electron_barrier_at_the_opposite_face_eV": 1.17, "k_mesh": [6, 4, 1], "largest_force_eV_per_angstrom": 0.087, "relaxation_settled": true, "thickest_mixed_layer_angstrom": 0.0, "contact_atoms": 41, "contact_atoms_over_3.6_angstrom_from_the_semiconductors": 30, "structure_from_the_learned_potential": {"lattice_angstrom": [[4.614, 2.664, 0.0], [-6.152, 5.327, 0.0], [-0.293, -0.773, 37.662]], "species": ["Ti", "Ti", "Ti", "Si", "Si", "Si", "Si", "Si", "Si", "Ti", "Ti", "Ti", "Si", "Si", "Si", "Si", "Si", "C", "C", "C", "C", "C", "Si", "Si", "Si", "Si", "Si", "C", "C", "C", "C", "C", "Si", "Si", "Si", "Si", "Si", "C", "C", "C", "C", "C", "Si", "Si", "Si", "Si", "Si", "C", "C", "C", "C", "C", "Si", "Si", "Si", "Si", "Si", "C", "C", "C", "C", "C", "Si", "Si", "Si", "Si", "Si", "C", "C", "C", "C", "C", "Si", "Si", "Si", "Si", "Si", "C", "C", "C", "C", "C", "Si", "Si", "Si", "Si", "Si", "C", "C", "C", "C", "C", "Si", "Si", "Si", "Si", "Si", "C", "C", "C", "C", "C", "Ti", "Ti", "Ti", "Ti", "Ti", "Si", "Si", "Si", "Si", "Si", "Si", "Ti", "Ti", "Ti", "Si", "Si", "Si", "Si", "Si", "Si", "Ti", "Ti", "Ti", "Si", "Si", "Si", "Si", "Si", "Si"], "cartesian_positions_angstrom": [[-3.042, 5.64, -15.083], [0.561, 4.781, -15.057], [-0.489, 1.215, -15.055], [-1.719, 3.44, -14.456], [-0.721, 6.992, -14.472], [1.773, 2.527, -14.456], [-1.182, 5.244, -12.878], [2.454, 4.327, -12.864], [1.153, 0.703, -12.763], [-2.668, 7.294, -12.6], [-3.422, 3.854, -12.439], [0.119, 3.145, -12.42], [-0.037, 5.329, -10.427], [-1.553, 2.625, -10.426], [-3.088, 5.426, -10.389], [1.623, 2.607, -10.373], [0.024, 0.022, -10.359], [-3.079, 3.575, -9.879], [0.019, 3.534, -9.872], [-1.527, 6.223, -9.736], [3.086, 3.564, -9.718], [-4.617, 6.214, -9.677], [-3.086, 3.563, -7.919], [0.003, 3.539, -7.916], [-1.535, 6.22, -7.855], [3.08, 3.556, -7.844], [-4.614, 6.216, -7.821], [-1.538, 4.426, -7.292], [1.524, 4.449, -7.289], [-4.607, 4.432, -7.244], [-0.003, 1.787, -7.241], [-3.071, 7.106, -7.23], [-0.001, 1.785, -5.345], [-4.608, 4.436, -5.347], [-3.073, 7.106, -5.341], [1.531, 4.447, -5.366], [-1.538, 4.434, -5.368], [1.537, 0.888, -4.722], [-3.072, 3.552, -4.727], [-1.536, 6.21, -4.727], [3.07, 3.558, -4.727], [-0.0, 3.558, -4.727], [1.538, 0.888, -2.832], [-3.076, 3.552, -2.832], [-1.538, 6.215, -2.832], [3.076, 3.552, -2.832], [0.0, 3.552, -2.832], [-3.076, 5.327, -2.209], [-1.538, 2.664, -2.209], [0.0, 5.327, -2.209], [0.0, 0.0, -2.209], [1.538, 2.664, -2.209], [-3.076, 5.327, -0.315], [-1.538, 2.664, -0.315], [0.0, 5.327, -0.315], [0.0, 0.0, -0.315], [1.538, 2.664, -0.315], [1.538, 0.888, 0.315], [-3.076, 3.552, 0.315], [-1.538, 6.215, 0.315], [3.076, 3.552, 0.315], [0.0, 3.552, 0.315], [1.538, 0.888, 2.203], [-3.076, 3.552, 2.203], [-1.538, 6.215, 2.203], [3.076, 3.552, 2.203], [0.0, 3.552, 2.203], [0.0, 1.776, 2.826], [-4.614, 4.44, 2.826], [-3.076, 7.103, 2.826], [1.538, 4.44, 2.826], [-1.538, 4.44, 2.826], [-0.0, 1.774, 4.716], [-4.614, 4.439, 4.715], [-3.077, 7.103, 4.716], [1.538, 4.438, 4.715], [-1.537, 4.44, 4.716], [1.537, 0.887, 5.358], [-3.075, 3.551, 5.353], [-1.538, 6.216, 5.356], [3.075, 3.55, 5.358], [0.001, 3.55, 5.357], [-3.076, 3.55, 7.225], [0.001, 3.547, 7.228], [-1.54, 6.215, 7.228], [1.536, 0.885, 7.23], [3.074, 3.549, 7.23], [0.001, 5.326, 7.859], [-3.077, 5.325, 7.859], [-1.539, 2.661, 7.859], [1.538, 2.66, 7.869], [-0.001, -0.002, 7.869], [-0.021, 5.311, 9.727], [-1.52, 2.681, 9.731], [-3.048, 5.328, 9.732], [1.548, 2.637, 9.746], [-0.015, 0.015, 9.746], [-0.007, 3.55, 10.407], [-1.54, 6.204, 10.408], [-3.062, 3.556, 10.409], [-4.608, 6.212, 10.422], [3.08, 3.552, 10.421], [1.554, 4.45, 11.772], [-4.596, 4.44, 11.774], [-3.027, 7.012, 12.03], [-0.046, 1.862, 12.03], [-1.519, 4.445, 12.184], [-3.41, 5.007, 13.943], [0.359, 3.865, 13.949], [-1.974, 2.526, 13.95], [-1.083, 6.358, 13.959], [3.83, 3.098, 14.08], [1.528, 1.757, 14.1], [-1.53, 4.437, 15.782], [2.045, 3.572, 16.006], [-5.12, 5.294, 16.007], [-2.819, 6.659, 16.561], [0.775, 5.768, 16.525], [-0.26, 2.21, 16.559], [-3.32, 4.873, 18.091], [0.249, 3.995, 18.088], [3.844, 3.103, 18.122], [1.536, 1.769, 18.673], [-1.027, 6.195, 18.658], [-2.043, 2.675, 18.661], [-5.128, 5.324, 20.618], [-1.526, 4.44, 20.615], [2.052, 3.548, 20.615], [-2.816, 6.654, 20.647], [0.776, 5.77, 20.644], [-0.258, 2.22, 20.657]]}, "structure_relaxed_in_r2scan": {"lattice_angstrom": [[4.614, 2.664, 0.0], [-6.152, 5.327, 0.0], [-0.3, -0.818, 37.709]], "species": ["Ti", "Ti", "Ti", "Si", "Si", "Si", "Si", "Si", "Si", "Ti", "Ti", "Ti", "Si", "Si", "Si", "Si", "Si", "C", "C", "C", "C", "C", "Si", "Si", "Si", "Si", "Si", "C", "C", "C", "C", "C", "Si", "Si", "Si", "Si", "Si", "C", "C", "C", "C", "C", "Si", "Si", "Si", "Si", "Si", "C", "C", "C", "C", "C", "Si", "Si", "Si", "Si", "Si", "C", "C", "C", "C", "C", "Si", "Si", "Si", "Si", "Si", "C", "C", "C", "C", "C", "Si", "Si", "Si", "Si", "Si", "C", "C", "C", "C", "C", "Si", "Si", "Si", "Si", "Si", "C", "C", "C", "C", "C", "Si", "Si", "Si", "Si", "Si", "C", "C", "C", "C", "C", "Ti", "Ti", "Ti", "Ti", "Ti", "Si", "Si", "Si", "Si", "Si", "Si", "Ti", "Ti", "Ti", "Si", "Si", "Si", "Si", "Si", "Si", "Ti", "Ti", "Ti", "Si", "Si", "Si", "Si", "Si", "Si"], "cartesian_positions_angstrom": [[-3.023, 5.688, -15.128], [0.556, 4.813, -15.122], [-0.478, 1.275, -15.136], [-1.732, 3.479, -14.483], [-0.679, 7.041, -14.526], [1.788, 2.586, -14.517], [-1.164, 5.282, -12.944], [2.443, 4.374, -12.934], [1.266, 0.795, -12.893], [-2.563, 7.408, -12.656], [-3.425, 3.906, -12.45], [0.125, 3.142, -12.425], [-0.051, 5.325, -10.428], [-1.558, 2.601, -10.423], [-3.076, 5.439, -10.395], [1.636, 2.598, -10.389], [0.015, -0.002, -10.381], [-3.084, 3.568, -9.876], [0.015, 3.525, -9.87], [-1.518, 6.206, -9.69], [3.084, 3.56, -9.686], [-4.616, 6.206, -9.674], [-3.091, 3.557, -7.923], [-0.0, 3.53, -7.921], [-1.534, 6.206, -7.842], [3.075, 3.552, -7.84], [-4.614, 6.21, -7.832], [-1.542, 4.412, -7.272], [1.516, 4.444, -7.273], [-4.607, 4.43, -7.23], [-0.001, 1.78, -7.23], [-3.072, 7.1, -7.216], [-0.002, 1.78, -5.347], [-4.61, 4.432, -5.347], [-3.075, 7.101, -5.341], [1.526, 4.443, -5.366], [-1.54, 4.424, -5.366], [1.535, 0.884, -4.712], [-3.074, 3.548, -4.716], [-1.537, 6.205, -4.719], [3.069, 3.555, -4.72], [-0.001, 3.552, -4.717], [1.538, 0.888, -2.832], [-3.076, 3.552, -2.832], [-1.538, 6.215, -2.832], [3.076, 3.552, -2.832], [0.0, 3.552, -2.832], [-3.076, 5.327, -2.209], [-1.538, 2.664, -2.209], [0.0, 5.327, -2.209], [0.0, 0.0, -2.209], [1.538, 2.664, -2.209], [-3.076, 5.327, -0.315], [-1.538, 2.664, -0.315], [0.0, 5.327, -0.315], [0.0, 0.0, -0.315], [1.538, 2.664, -0.315], [1.538, 0.888, 0.315], [-3.076, 3.552, 0.315], [-1.538, 6.215, 0.315], [3.076, 3.552, 0.315], [0.0, 3.552, 0.315], [1.538, 0.888, 2.203], [-3.076, 3.552, 2.203], [-1.538, 6.215, 2.203], [3.076, 3.552, 2.203], [0.0, 3.552, 2.203], [0.0, 1.776, 2.826], [-4.614, 4.44, 2.826], [-3.076, 7.103, 2.826], [1.538, 4.44, 2.826], [-1.538, 4.44, 2.826], [-0.0, 1.775, 4.72], [-4.613, 4.44, 4.72], [-3.076, 7.102, 4.72], [1.539, 4.438, 4.72], [-1.537, 4.439, 4.721], [1.537, 0.888, 5.354], [-3.076, 3.551, 5.352], [-1.536, 6.215, 5.353], [3.076, 3.549, 5.354], [0.002, 3.551, 5.354], [-3.074, 3.55, 7.239], [0.004, 3.548, 7.241], [-1.537, 6.217, 7.241], [1.537, 0.888, 7.242], [3.078, 3.547, 7.242], [0.002, 5.326, 7.864], [-3.076, 5.327, 7.853], [-1.537, 2.66, 7.852], [1.54, 2.663, 7.87], [0.003, -0.002, 7.869], [-0.018, 5.315, 9.751], [-1.523, 2.669, 9.735], [-3.063, 5.332, 9.736], [1.547, 2.643, 9.768], [-0.01, 0.013, 9.768], [-0.008, 3.545, 10.387], [-1.545, 6.206, 10.388], [-3.056, 3.56, 10.379], [-4.604, 6.215, 10.401], [3.084, 3.554, 10.401], [1.534, 4.47, 11.786], [-4.594, 4.416, 11.794], [-3.026, 7.013, 11.995], [-0.054, 1.857, 11.997], [-1.516, 4.449, 12.015], [-3.371, 4.985, 13.951], [0.324, 3.924, 13.962], [-1.983, 2.573, 13.944], [-1.063, 6.308, 13.967], [3.834, 3.102, 14.084], [1.536, 1.778, 14.088], [-1.528, 4.445, 15.83], [2.029, 3.547, 16.01], [-5.124, 5.318, 16.012], [-2.822, 6.67, 16.555], [0.771, 5.773, 16.502], [-0.263, 2.206, 16.554], [-3.332, 4.875, 18.08], [0.247, 4.006, 18.079], [3.838, 3.107, 18.123], [1.53, 1.775, 18.668], [-1.025, 6.207, 18.653], [-2.062, 2.677, 18.644], [-5.123, 5.327, 20.625], [-1.528, 4.437, 20.619], [2.044, 3.551, 20.626], [-2.823, 6.647, 20.636], [0.782, 5.775, 20.642], [-0.275, 2.211, 20.643]]}}], "notes_on_the_results": {"notes": ["the chemical potentials given are in the middle of the range that the two crystals allow; the search could add or remove atoms at those, as if from a reservoir, and the interface energy includes what that gained; had the two crystals been their only source, with pure elements left over, the same cells would give about 2.1 J/m², or less if those elements reacted in turn"]}, "run_times": ["structure search with the learned potential PET-MAD (131 atoms): 982 s on 16 vCPUs (AMD EPYC).", "r²SCAN relaxation in our DFT code (131 atoms): 315 s on 16 vCPUs (Intel Xeon).", "r²SCAN single point in our DFT code (131 atoms): 225 s on 16 vCPUs (AMD EPYC)."]}